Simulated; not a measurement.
{"formula": "SnO2", "space_group": "Pbcn", "property": "Seebeck coefficient against doping and temperature", "of": {"carriers": "holes"}, "method": {"name": "Boltzmann equation at a constant relaxation time, on r²SCAN's bands with spin–orbit coupling", "program": "The DFT code and BoltzTraP2 26.3.1", "known_error": "In our only tests with gaps over 1 eV in r²SCAN, on three oxides and TiCoSb, whose gaps reach 2.2 eV, it fell short of all 14 measured coefficients, typically by a third. Our checks add no k-points between the lines that a note describes, so a value can occasionally be off by several times what they show, above all where many bands cross near an edge, as in a supercell."}, "notes": ["Each mass is that of one parabolic band with as many holes and the same conductivity or Seebeck coefficient.", "The values without an axis are for grains of all orientations side by side.", "While one sign of carrier conducts, the coefficient depends on how the relaxation time changes with energy, and not on its length. The second set of values has scattering in proportion to the density of states, which in doped crystals missed measurements by more, nearly always falling short, and sometimes had the wrong sign.", "Doping only moves the Fermi level in the static crystal's bands, which is crude at 10²¹ per cm³. Phonon drag and polarons are left out, and whether the crystal can be so doped or so heated isn't calculated.", "The remaining notes are on the crystal's structure and ground state.", "A real form can lie above another if it is made at high pressure or temperature. DFT can also misrank two forms, as r²SCAN puts rutile above anatase, and hcp Co above bcc.", "The gap of an oxide of Zn, Cd, In or tetravalent Sn in r²SCAN is often half the real one."], "caution": "Some of these results are doubtful; see the notes after them.", "values": {"net_doping_per_cm3": [1e+18, 1e+19, 1e+20, 1e+21], "seebeck_coefficient_microvolt_per_K": {"300 K": [669, 470, 273, 93], "600 K": [741, 542, 345, 154], "900 K": [783, 585, 387, 192]}, "seebeck_coefficient_with_scattering_by_density_of_states_microvolt_per_K": {"300 K": [642, 443, 246, 67], "600 K": [705, 507, 309, 114], "900 K": [743, 545, 347, 149]}, "seebeck_coefficient_by_axis_microvolt_per_K": {"a": {"300 K": [711, 512, 314, 130], "600 K": [779, 581, 382, 185], "900 K": [812, 614, 415, 217]}, "b": {"300 K": [664, 466, 268, 86], "600 K": [729, 530, 332, 138], "900 K": [768, 570, 372, 175]}, "c": {"300 K": [660, 462, 263, 91], "600 K": [768, 570, 374, null], "900 K": [null, null, null, null]}}, "conductivity_over_relaxation_time_1e18_per_ohm_m_s": {"300 K": [0.0098, 0.098, 0.97, 8.2], "600 K": [0.0077, 0.077, 0.76, 6.7], "900 K": [0.0057, 0.057, 0.57, 5.1]}, "conductivity_over_relaxation_time_by_axis_1e18_per_ohm_m_s": {"a": {"300 K": [0.0033, 0.033, 0.34, 3.9], "600 K": [0.0036, 0.036, 0.37, 3.7], "900 K": [0.0032, 0.032, 0.32, 3.0]}, "b": {"300 K": [0.023, 0.23, 2.3, 19], "600 K": [0.017, 0.17, 1.7, 14], "900 K": [0.012, 0.12, 1.2, 10]}, "c": {"300 K": [0.0029, 0.028, 0.28, 2.0], "600 K": [0.0023, 0.023, 0.23, null], "900 K": [null, null, null, null]}}, "fermi_level_below_the_valence_band_top_eV": {"300 K": [-0.15, -0.09, -0.02, 0.07], "600 K": [-0.34, -0.22, -0.1, 0.04], "900 K": [-0.56, -0.39, -0.21, -0.01]}, "conductivity_mass_in_electron_masses": {"300 K": [2.9, 2.9, 2.9, 3.4], "600 K": [3.7, 3.7, 3.7, 4.2], "900 K": [4.9, 4.9, 5.0, 5.6]}, "seebeck_mass_in_electron_masses": {"300 K": [3.9, 3.9, 3.8, 3.3], "600 K": [3.4, 3.4, 3.4, 3.2], "900 K": [3.1, 3.1, 3.1, 3.0]}, "highest_power_factor_over_relaxation_time_1e10_W_per_m_K2_s": {"300 K": 9.3, "600 K": 16, "900 K": 19}, "doping_at_that_power_factor_per_cm3": {"300 K": 3e+20, "600 K": 7e+20, "900 K": 1e+21}, "seebeck_coefficient_at_that_power_factor_microvolt_per_K": {"300 K": 172, "600 K": 178, "900 K": 192}, "gap_of_these_bands_eV": 1.95}, "structure": {"cell": {"a": 4.721, "b": 5.758, "c": 15.903}, "sites": [["Sn", "4c", 0, 0.0297, 0.25], ["Sn", "8d", 0.0028, 0.3476, 0.084], ["O", "8d", 0.2082, 0.3745, 0.5294], ["O", "8d", 0.2128, 0.0719, 0.3622], ["O", "8d", 0.2271, 0.3035, 0.1949]], "relaxed_in": "r²SCAN", "starting_structure": "a calculated one from the Materials Project"}, "ground_state": {"method": "r²SCAN", "program": "dft", "energy_above_hull_meV_per_atom": 11, "magnetic_order": "none"}, "notes_on_the_results": {"notes": ["The bands have a gap of 1.95 eV, against a gap of 1.95 eV without spin–orbit coupling.", "The sums count the calculated bands' states within 1.2 eV of the band edges, with BoltzTraP2's limit on the Fermi function's argument (fd._FD_XMAX) set to 60. For the second set, our script finds the mean squared velocity at each energy in bins of 0.005 meV, on up to eight randomly shifted k-meshes.", "BoltzTraP2 interpolated the bands from 360 k-points that symmetry leaves distinct, and misses further points near the edges by about 1 meV. The crystal's lattice planes lie up to 15.9 Å apart, so each k-point near a band edge was put on a line of 16 across the zone, at right angles to those planes. As a check, the sums were repeated with lines of half as many, and with a Fourier series that is smoother from one line to the next, each time with other random shifts. That changes the given tables of Seebeck coefficients and conductivities by 5% or less, with a coefficient's size taken as at least 86 μV/K and at most 500. Any that it changes by over 5%, or doesn't give, is null, as is an axis's coefficient wherever its conductivity is. So is any mass or power factor that rests on one, or itself changes by over 10%, or whose best doping isn't settled.", "The highest power factor is sought among the dopings of 10¹⁷ to 10²¹ per cm³ that give the coefficient the carriers' own sign, and leave the Fermi level within 0.5 eV of the gap. At 900 K it is still rising at one of those limits.", "The remaining notes are on the crystal's structure and ground state.", "The crystal lies 11 meV per atom above another structure of this formula, one from the Materials Project in space group P4_2/mnm."]}, "run_times": {"this_property": ["r²SCAN+SOC single point with band energies, 3 runs (36 atoms, 24 k-points): from 45 s (bands at 27 k-points) to 68 s (bands at 50 k-points) on 16 vCPUs (AMD EPYC), summing to 2.8 min.", "r²SCAN+SOC single point with band energies, 3 runs (36 atoms, 24 k-points): from 3.6 min to 4.0 min (both of those: bands at 94 k-points) on 16 vCPUs (Intel Xeon), summing to 11 min.", "BoltzTraP2, band interpolation and Boltzmann transport, 3 runs (36 atoms, 28 bands): from 19 s (194 irreducible k-points) to 32 s (360 irreducible k-points) on 4 vCPUs (AMD EPYC), summing to 78 s.", "Together these used 3.8 vCPU-hours."]}}